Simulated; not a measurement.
{"what": "The least recoil energy that knocks O off a surface, as in sputtering and in the ion step of plasma atomic layer etching", "surface": "fluorinated monoclinic ZrO₂(-111), with 18.0 F per nm²", "kick": "It's given to the O atom, 50° from the outward normal, towards one azimuth that was drawn at random from those with no atom straight ahead.", "series": "Other records change the material, its ending, the modifier, its coverage, the kicked atoms or the angle.", "method": "Born–Oppenheimer molecular dynamics in plane-wave PAW DFT, with r²SCAN in VASP, a cutoff of 400 eV and no dipole correction. It has Γ alone, Gaussian smearing of 0.08 eV, whose free energy it follows, and the PAW files F, O and Zr_sv.", "search": "The kicked atoms are given one common velocity, and the rest start still, at 0 K. Velocity Verlet moves them on VASP's forces, with no thermostat and a time step that keeps each move under about 0.1 Å. As bonds stretch, the electrons are solved again from spin-polarised starts, and a lower state is taken. A trial near the threshold then goes back to about where that state became the lower. The energy that it still gains is added to the outward motion of the kicked atoms and their ligands. A trial ends once the leading atom has turned back, or has come clear, with whatever it carries, by 2.5 Å more than the covalent radii's sum and at least 4 Å, or by 0.8 Å less once it's over the whole slab and pulled by under 0.2 eV/Å. One that does neither in 1.6 ps or 700 steps, or that nears the slab's next image, counts as not leaving. One that is clear counts as leaving if it has energy to spare. That is its kinetic energy along the normal, less the binding that remains and the numerical drift of the total energy, of which a hot molecule, or one with atoms that weren't kicked, is charged only its rise's share. The binding comes from the slab and the fragment calculated apart, each neutral and as it stands. Kicks are tried until one that takes it off and one that doesn't lie within 6%. That assumes that a stronger kick never does less, which can fail where the atom runs into others or can take them with it. Where that seemed likely, a weaker kick was tried too.", "limits": "This is one site and one direction, and counts only the first flight. What leaves is taken to be neutral, and the electrons stay in their lowest state that was found. Their total spin is free to change, which a real flight may be too quick for, and would then cost more. There are no vibrations, which would spread the threshold, and no spin–orbit coupling, which would lower it for a heavy open-shell atom. It isn't the ion energy at which sputtering begins, since an ion passes on only part of its energy, and that has to be turned outwards.", "check_against_measurements": "Three thresholds in r²SCAN were checked against electron-beam damage. A threshold's largest part is the energy to free an atom, which was checked by 24 elements' cohesive energies, without zero-point or spin–orbit terms. In r²SCAN those are a mean of 0.36 eV (6%) off, and the differences between elements 0.51 eV (25%), of which 94% have the right sign. The three thresholds meet the marks that were set beforehand, and those differences miss theirs, of 20%. Neither check has a surface of this sort, so it's unchecked.", "slab": "Zr₃₆F₄₈O₄₈, over 133 Å². The slab was cut from the bulk crystal, with 3 trilayers, of which the lowest is held. Some of the top layer's O were each exchanged for two F, at places that were sought with the learned potential PET-MAD and ranked in r²SCAN+rVV10. That layer is an oxyfluoride, with about a quarter of the F below the surface. Its back has the same ending, which is held too. A search found a rearranged form of the unmodified surface that r²SCAN+rVV10 puts 1.83 eV a cell lower, which wasn't used. Its lattice is r²SCAN+rVV10's, from our DFT code. Its free atoms were relaxed in r²SCAN in VASP, to a largest force of 0.03 eV/Å.", "threshold_in_r²SCAN": {"eV": 13.7, "between_eV": [13.4, 14.02], "found": "as the middle of those two kicks, to within 2.3%", "the_O_leaves_just_above_it_as": "O", "ratio_to_the_frozen_removal_energy": 1.44}, "the_kicked_atoms": {"about": "In r²SCAN, before the kick. Bonds are judged by distance, up to 1.25 times the covalent radii's sum, but none is counted between a compound's cations, and only one for an H on a non-metal. Bader's charges scatter by about 0.1 e between like atoms.", "kicked_mass_Da": 16.0, "depth_of_the_O_under_the_highest_atom_Å": 1.89, "bonds_to_the_rest_Å": {"O–Zr": [1.97, 2.04, 2.16]}, "in_the_way": "Going straight, a kicked O would pass 1.36 Å from F 127. They're 2.69 Å apart at rest, and their covalent radii sum to 1.23.", "Bader_charges_e": {"the_kicked_O": -1.26, "mean_of_the_atoms_that_hold_it": {"Zr": 2.75}}, "the_slab's_gap_on_these_k_points_eV": 4.7}, "frozen_removal_energy": {"about": "The energy to take the kicked atoms far away with every atom frozen, theirs and the slab's, as single points on the r²SCAN structure. The slab and the free atoms are each neutral, and each the lowest that a few starting spins led to. The other methods start from r²SCAN's electronic states, and only rVV10 has long-range dispersion. Nothing relaxes, so it's more than a desorption energy.", "eV": {"r²SCAN": 9.5, "r²SCAN+rVV10": 9.62, "PBEsol": 9.85, "RPBE": 8.74, "HSE06": 9.22}, "the_methods": "agree that it costs energy", "spread_eV": 1.11, "spread_%_of_r²SCAN's": 11.7, "moments_in_r²SCAN_μB": {"free O": 2, "the slab that is left": 0.0}}, "trials_in_r²SCAN": [{"kick_eV": 12.7, "outcome": "the O turned back", "after_fs": 70, "steps_calculated": 47, "highest_rise_Å": 2.37, "gained_by_changes_of_spin_state_eV": 0.13, "drift_of_the_total_energy_%_of_the_kick": 0.8}, {"kick_eV": 13.4, "outcome": "the O turned back", "after_fs": 105, "steps_calculated": 61, "highest_rise_Å": 2.71, "gained_by_changes_of_spin_state_eV": 0.22, "drift_of_the_total_energy_%_of_the_kick": 0.8}, {"kick_eV": 14.02, "outcome": "O leaves", "after_fs": 188, "steps_calculated": 96, "highest_rise_Å": 5.04, "kinetic_energy_along_the_normal_eV": 0.27, "binding_that_remains_eV": 0.02, "spare_eV": 0.13, "gained_by_changes_of_spin_state_eV": 0.35, "drift_of_the_total_energy_%_of_the_kick": 0.9}, {"kick_eV": 16.4, "outcome": "O leaves", "after_fs": 82, "steps_calculated": 76, "highest_rise_Å": 4.77, "kinetic_energy_along_the_normal_eV": 1.87, "binding_that_remains_eV": 0.03, "spare_eV": 1.74, "gained_by_changes_of_spin_state_eV": 0.11, "drift_of_the_total_energy_%_of_the_kick": 0.6}, {"kick_eV": 21.17, "outcome": "O leaves", "after_fs": 51, "steps_calculated": 73, "highest_rise_Å": 4.28, "kinetic_energy_along_the_normal_eV": 4.9, "binding_that_remains_eV": 0.05, "spare_eV": 4.78, "gained_by_changes_of_spin_state_eV": 0.36, "drift_of_the_total_energy_%_of_the_kick": 0.4}], "least_energy_of_a_particle_that_could_give_the_kick": {"about": "By the kinematics of one elastic head-on collision, from the r²SCAN threshold. They hold only for one direct hit from behind the atom, as by an electron that has crossed a thin foil, and aren't thresholds for a plasma's ions.", "an_ion_eV": {"He": 21.4, "Ne": 13.9, "Ar": 16.8, "Kr": 25.5, "Xe": 35.4}, "an_electron_keV": 91.7}, "tests_of_the_method": {"The frozen removal energy in r²SCAN on a shifted 2×2 mesh": {"eV": 9.51, "difference_eV": 0.01, "difference_%": 0.1}}, "structure": {"about": "In Å, with atoms counted from 0.", "cell": [[11.97, 0.0, 0.0], [-4.981, 11.115, 0.0], [0.0, 0.0, 24.9]], "symbols": ["F", "F", "F", "F", "F", "F", "F", "F", "F", "F", "F", "F", "F", "F", "F", "F", "F", "F", "Zr", "Zr", "Zr", "O", "O", "O", "Zr", "Zr", "Zr", "Zr", "Zr", "Zr", "F", "F", "F", "Zr", "Zr", "Zr", "F", "F", "F", "O", "O", "O", "O", "O", "O", "O", "O", "O", "O", "O", "O", "O", "O", "O", "O", "O", "O", "Zr", "Zr", "Zr", "O", "O", "O", "Zr", "Zr", "Zr", "Zr", "Zr", "Zr", "O", "O", "O", "Zr", "Zr", "Zr", "O", "O", "O", "O", "O", "O", "O", "O", "O", "O", "O", "O", "O", "O", "O", "O", "O", "O", "F", "F", "F", "Zr", "Zr", "Zr", "F", "F", "F", "Zr", "Zr", "Zr", "Zr", "Zr", "Zr", "O", "O", "O", "Zr", "Zr", "Zr", "F", "F", "F", "F", "F", "F", "F", "F", "F", "F", "F", "F", "F", "F", "F", "F", "F", "F"], "positions": [[-1.879, 9.416, 2.0], [3.769, 5.708, 2.004], [9.416, 1.998, 2.005], [0.907, 5.067, 2.582], [7.224, 8.771, 2.582], [6.556, 1.361, 2.582], [2.499, 2.95, 2.812], [8.82, 6.657, 2.812], [3.168, 10.36, 2.813], [-0.054, 2.424, 2.918], [0.618, 9.832, 2.919], [6.268, 6.127, 2.92], [7.983, 3.722, 3.116], [1.662, 0.015, 3.116], [2.332, 7.427, 3.116], [5.018, 4.027, 3.456], [-0.633, 7.733, 3.457], [10.669, 0.321, 3.457], [-1.568, 9.925, 3.79], [9.733, 2.516, 3.792], [4.082, 6.22, 3.792], [-1.375, 4.358, 3.854], [4.276, 0.652, 3.855], [4.945, 8.062, 3.856], [0.73, 3.923, 4.081], [7.05, 7.628, 4.082], [6.382, 0.217, 4.083], [3.832, 2.529, 4.253], [-1.818, 6.235, 4.253], [4.502, 9.94, 4.254], [2.77, 4.612, 4.528], [-2.88, 8.319, 4.529], [8.421, 0.907, 4.529], [1.165, 7.793, 4.724], [6.815, 4.087, 4.724], [0.496, 0.382, 4.725], [1.828, 2.098, 4.913], [8.149, 5.802, 4.914], [2.499, 9.507, 4.915], [0.273, 5.912, 4.964], [5.924, 2.207, 4.965], [6.593, 9.616, 4.966], [-0.662, 2.122, 5.224], [0.008, 9.532, 5.225], [5.658, 5.827, 5.225], [8.57, 3.279, 5.473], [2.92, 6.984, 5.473], [-2.73, 10.69, 5.473], [4.519, 10.374, 6.207], [-1.801, 6.669, 6.206], [3.85, 2.964, 6.206], [1.004, 3.945, 6.524], [7.324, 7.65, 6.524], [6.655, 0.24, 6.524], [0.896, 7.701, 6.846], [6.547, 3.996, 6.846], [0.227, 0.291, 6.847], [5.557, 2.023, 7.133], [6.227, 9.432, 7.133], [-0.093, 5.728, 7.133], [4.92, 7.872, 7.328], [4.251, 0.462, 7.329], [-1.4, 4.168, 7.329], [0.384, 9.773, 7.35], [6.034, 6.068, 7.351], [-0.286, 2.363, 7.35], [8.606, 3.54, 7.556], [-2.695, 10.95, 7.556], [2.955, 7.245, 7.556], [-1.582, 9.147, 7.569], [9.718, 1.737, 7.569], [4.068, 5.441, 7.569], [8.419, 0.177, 7.763], [2.768, 3.882, 7.762], [-2.882, 7.587, 7.763], [2.446, 9.319, 8.055], [1.777, 1.909, 8.055], [8.097, 5.614, 8.056], [-3.982, 9.368, 8.378], [7.319, 1.958, 8.378], [1.668, 5.663, 8.378], [5.148, 10.347, 8.698], [4.479, 2.937, 8.697], [-1.171, 6.642, 8.697], [0.408, 10.025, 9.425], [-0.262, 2.615, 9.424], [6.058, 6.32, 9.425], [8.979, 3.786, 9.684], [2.659, 0.082, 9.684], [3.328, 7.491, 9.684], [3.072, 11.108, 9.926], [-3.247, 7.403, 9.927], [2.403, 3.698, 9.926], [0.18, 0.096, 9.996], [6.499, 3.802, 9.995], [0.849, 7.506, 9.995], [2.176, 9.232, 10.165], [7.826, 5.527, 10.166], [1.506, 1.822, 10.165], [6.226, 8.677, 10.385], [5.556, 1.267, 10.384], [-0.094, 4.973, 10.384], [5.165, 10.779, 10.645], [4.495, 3.368, 10.644], [-1.155, 7.074, 10.645], [-3.704, 9.382, 10.835], [7.596, 1.972, 10.834], [1.946, 5.677, 10.833], [9.704, 1.542, 11.049], [-1.597, 8.952, 11.049], [4.053, 5.247, 11.049], [-1.418, 3.389, 11.143], [4.901, 7.094, 11.144], [-0.749, 10.799, 11.144], [3.975, 9.285, 11.451], [3.305, 1.876, 11.451], [-2.345, 5.581, 11.451], [0.336, 2.183, 11.783], [1.005, 9.593, 11.784], [6.655, 5.888, 11.784], [8.402, 3.463, 12.008], [-2.899, 10.873, 12.009], [2.751, 7.168, 12.008], [6.517, 10.335, 12.082], [5.847, 2.925, 12.082], [0.198, 6.63, 12.082], [8.123, 8.218, 12.334], [7.452, 0.808, 12.333], [1.802, 4.513, 12.332], [5.228, 7.605, 12.941], [-1.091, 3.901, 12.94], [4.559, 0.197, 12.94]], "held_atoms": [0, 1, 2, 3, 4, 5, 6, 7, 8, 9, 10, 11, 12, 13, 14, 15, 16, 17, 18, 19, 20, 21, 22, 23, 24, 25, 26, 27, 28, 29, 30, 31, 32, 33, 34, 35, 36, 37, 38, 39, 40, 41, 42, 43, 44, 45, 46, 47], "kicked_atoms": [108], "direction_of_the_kick": [-0.467, -0.607, 0.643], "moves_of_over_0.2_Å_by_the_end_of_the_trial_at_14.02_eV": {"O 85": [-0.11, -0.35, 0.13], "O 87": [-0.2, -0.16, 0.09], "F 93": [-0.01, -0.2, 0.11], "Zr 96": [-0.02, -0.1, 0.18], "Zr 98": [-0.04, -0.17, 0.17], "F 99": [0.08, -0.01, 0.22], "F 100": [-0.18, 0.06, -0.21], "Zr 102": [-0.1, 0.17, -0.06], "Zr 106": [-0.24, -0.09, -0.03], "Zr 107": [-0.16, -0.11, 0.06], "O 108": [1.16, -5.16, 5.04], "Zr 111": [-0.18, -0.36, 0.02], "Zr 113": [0.15, -0.11, 0.15], "F 115": [-0.01, -0.05, 0.2], "F 116": [-0.19, 0.04, 0.05], "F 117": [-0.18, -0.33, 0.11], "F 118": [-0.03, -0.36, 0.23], "F 120": [0.04, -0.46, 0.14], "F 121": [-0.22, 0.07, -0.03], "F 122": [-0.18, 0.1, -0.17], "F 123": [-0.62, 0.28, 0.26], "F 124": [-0.16, -0.2, 0.05], "F 126": [0.1, 0.22, 0.09], "F 127": [-0.69, -0.45, -0.54], "F 129": [-0.33, -0.33, 0.07], "F 131": [-0.59, -0.95, 0.2]}}, "run_times": ["r²SCAN relaxation in VASP (132 atoms): 714 s on 32 vCPUs (Intel Xeon).", "single point in VASP (r²SCAN), 7 runs (131 to 132 atoms): 193 to 2,130 s each on 32 vCPUs (AMD EPYC, Intel Xeon).", "single points of a free atom or molecule in VASP, in several spin states (r²SCAN) (1 atoms): 37 s on 16 vCPUs (AMD EPYC).", "a leg of a r²SCAN trajectory in VASP, 22 runs (132 atoms): 870 to 7,042 s each on 32 vCPUs (AMD EPYC, Intel Xeon).", "single points in VASP (r²SCAN, r²SCAN+rVV10, PBEsol, RPBE), 2 runs (131 to 132 atoms): 331 to 415 s each on 32 vCPUs (Intel Xeon).", "single points of a free atom or molecule in VASP, in several spin states (r²SCAN, r²SCAN+rVV10, PBEsol, RPBE) (1 atoms): 45 s on 16 vCPUs (AMD EPYC).", "r²SCAN single point in VASP, with Bader's charges by critic2 (132 atoms): 221 s on 32 vCPUs (Intel Xeon).", "single points in VASP (r²SCAN, HSE06), 2 runs (131 to 132 atoms): 1,382 to 1,672 s each on 32 vCPUs (AMD EPYC, Intel Xeon).", "single points of a free atom or molecule in VASP, in several spin states (r²SCAN, HSE06) (1 atoms): 55 s on 16 vCPUs (AMD EPYC)."]}